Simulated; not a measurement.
{"formula": "ReO3", "space_group": "Pm-3m", "property": "optical response and colour of a metal", "method": {"name": "r²SCAN", "program": "dft", "known_error": "In our tests on 21 metals, its reflectance near 633 nm missed the measured one by 4 percentage points in the median, but by 19 to 28 in copper, TiN and AuAl₂, and in an earlier test by 38 in VN."}, "notes": ["The spectrum is that of independent particles, without local fields or spin–orbit coupling. The free electrons' damping isn't calculated, but taken as 0.1 eV. The transitions between bands are smeared by 0.1 eV, and their lifetimes, which would smooth peaks and dips, are left out.", "A reflectance is a flat surface's at normal incidence, and the colour is that of its mirror reflection in daylight. They and ε are means over polarisations. The film is free-standing and has that mean ε, and the sunlight is AM1.5G. The sphere is far smaller than the wavelength, and a value for a range is a mean over photon energy. The dip is the lowest clear local minimum from 390 to 750 nm, and its place is only rough.", "The lowest plasmon is taken as the first energy at which ε₁ rises through zero with an ε₂ under 2, or under 5 if that zero is sharp. The strongest peak of energy loss can lie far higher."], "values": {"unscreened_plasma_energy_of_free_electrons_eV": 5.88, "lowest_plasmon_eV": 2.32, "interband_onset_eV": null, "width_of_clear_window_above_plasmon_eV": 0.68, "reflectance_percent": {"450 nm": 9, "550 nm": 58, "633 nm": 88, "650 nm": 89}, "permittivity_at_633_nm": {"ε1": -3.3, "ε2": 0.52}, "dip_in_reflectance": {"wavelength_nm": 510, "reflectance_percent": 0}, "interband_ε2": {"0.5 eV": 5.2, "0.75 eV": 1.4, "1 eV": 0.54, "1.25 eV": 0.26, "1.5 eV": 0.14, "2 eV": 0.06, "3 eV": 1.0, "5 eV": 4.8}, "plasmonic_quality_−ε1/ε2_at_633_nm": 6.4, "colour_CIELAB": {"L*": 77, "a*": 31, "b*": 71, "C*": 78}, "sunlight_absorbed_by_an_opaque_piece_percent": 29, "daylight_through_a_10_nm_film_percent": 95, "absorption_of_a_small_sphere_in_water_um2_per_um3": {"400 to 700 nm": 40, "700 to 1350 nm": 4.3}, "mean_interband_ε2_from_800_to_2500_nm": 1.0}, "structure": {"cell": {"a": 3.746}, "sites": [["Re", "1a", 0, 0, 0], ["O", "3d", 0.5, 0, 0]], "relaxed_in": "r²SCAN", "starting_structure": "a measured one from the Crystallography Open Database"}, "measured": ["The measured plasma energy is 5.5 eV, by Drude analysis of optical data, on a bulk sample (assessed by Ghosh et al., Journal of the American Chemical Society, 2019)."], "ground_state": {"method": "r²SCAN", "program": "dft", "energy_above_hull_meV_per_atom": 0, "magnetic_order": "none"}, "notes_on_the_results": {"notes": ["With the transitions between bands, the lowest plasmon lies at 2.32 eV, where the mean ε₁ rises through zero and ε₂, with the free electrons' part, is 0.30.", "Up to 8 eV, the mean ε₂ of the transitions between bands has a local peak of 11 at 4.7 eV. It is already over 1 at 0.3 eV, the lowest energy that is looked at, so no onset is given. But it falls under 1 higher up. Counting only energies below 5 eV, it stays there longest from 0.83 eV, and that stretch ends at 3.00 eV. It stays under 1 from the plasmon up to 3.00 eV, which is a clear window of 0.68 eV.", "Between 0.5 and 5 eV, a small sphere of it in water absorbs with its most prominent peak at 1.94 eV, where its cross-section for each volume is 389 μm² per μm³ and ε is −3.5 + 0.53i. The sphere's plasmon needs ε₁ near −3.5 and a small ε₂."]}, "run_times": {"this_property": ["r²SCAN single point with independent-particle optics (4 atoms, 1,024 k-points, 23 empty bands): 40 s on 4 vCPUs (AMD EPYC)."]}}